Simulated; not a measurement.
{"formula": "BaCu2CdF8", "space_group": "I422", "property": "electric field gradients and quadrupole couplings", "method": {"name": "r²SCAN+U (U = 3 eV on Cu)", "program": "dft", "known_error": "In our tests on 74 crystals, none a known magnet or with a U, 83 quadrupole couplings lay typically 10% from the measured ones, but small ones can be far off, and in four salts with nearly degenerate d orbitals Fe's Mössbauer splittings were mostly 1.6 to 3 times too large."}, "notes": ["The gradients are for atoms at rest. Vzz is the tensor's principal value of largest size. A coupling is the size of eQVzz/h, for the isotope's tabulated quadrupole moment Q (Stone, IAEA, INDC(NDS)-0833, 2021).", "The gradients are those of the magnetic state, whose order, uneven filling of the orbitals or slight distortion can give a site a gradient or an asymmetry that the structure's symmetry forbids. Where it makes a site's atoms differ, the largest is given. An NQR line leaves out the hyperfine field of that order, which would split it.", "The remaining notes are on the crystal's structure and ground state.", "In our tests on five chlorides and bromides, the gap in r²SCAN with a U was up to 1.5 eV too narrow. We have tested no fluoride, whose gap may be several eV too narrow.", "r²SCAN+U can choose the wrong magnetic order, or give one to a crystal that really has none."], "caution": "The crystal's structure or ground state is in some doubt; see the notes after the results.", "values": {"sites": {"Ba": {"Vzz_1e21_V_per_m2": 12.4, "asymmetry": 0.0, "isotope": "137Ba", "quadrupole_coupling_size_MHz": 71.0, "highest_NQR_line_MHz": 35.5}, "Cu": {"Vzz_1e21_V_per_m2": -15.3, "asymmetry": 0.05, "Vzz_axis": "at right angles to c", "isotope": "63Cu", "quadrupole_coupling_size_MHz": 81.3, "highest_NQR_line_MHz": 40.7}, "Cd": {"Vzz_1e21_V_per_m2": 1.19, "asymmetry": 0.0}, "F": {"Vzz_1e21_V_per_m2": 9.27, "asymmetry": 0.45}}}, "structure": {"cell": {"a": 5.693, "c": 10.449}, "sites": [["Ba", "2a", 0, 0, 0], ["Cu", "4d", 0, 0.5, 0.25], ["Cd", "2b", 0, 0, 0.5], ["F", "16k", 0.1479, 0.3096, 0.3749]], "relaxed_in": "r²SCAN+U (U = 3 eV on Cu)", "starting_structure": "a calculated one, made by putting other elements into a structure from the Materials Project or the Crystallography Open Database and relaxing it with the learned potential PET-OMat"}, "ground_state": {"method": "r²SCAN+U", "program": "dft", "energy_above_hull_meV_per_atom": 35, "magnetic_order": "antiferromagnetic"}, "notes_on_the_results": {"notes": ["Among the atoms of Cu, Vzz lies along 2 different directions.", "By Löwdin's projections, Cu's d orbitals hold 9.17 electrons, and dxy + dx²−y² − (dxz + dyz)/2 − dz² is −0.74, with z along the axis of Vzz. These counts move charge from anions to cations, so they compare only between sites with like neighbours, and to about 0.03 electron. A positive imbalance makes Vzz more positive, but uneven p orbitals, which aren't counted, often outweigh it.", "The remaining notes are on the crystal's structure and ground state.", "The electrons with a U may settle in several states, and this is the lowest that a search found in this cell."]}, "run_times": {"this_property": ["r²SCAN+U single point with electric field gradients (24 atoms, 128 k-points, spin-polarised): 46 s on 16 vCPUs (Intel Xeon).", "r²SCAN+U single point (24 atoms, 128 k-points, spin-polarised): 69 s on 16 vCPUs (Intel Xeon).", "Together these used 31 vCPU-minutes."]}}